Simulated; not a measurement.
{"formula": "Ti2MoCo", "space_group": "Fm-3m", "property": "Bader charges", "method": {"name": "r²SCAN, with Bader's analysis of the density", "program": "our DFT code", "known_error": "In our tests on over 100 crystals, our DFT code's and VASP's mean charges of an element differed by 0.01 e in the median, and by about 0.3 e at most, in perchlorates, where our DFT code's match a calculation with all the electrons."}, "notes": ["A Bader charge is not an oxidation state: in a salt it's usually smaller, and in an alloy it also counts how the atoms share the space.", "Our own script averages the atoms' charges, and gives any maximum of the density on a bond between two like atoms of a non-metal or metalloid to those atoms.", "Electrons between the atoms, as in an electride, count as an atom's unless the density has a maximum there.", "The remaining notes are on the crystal's structure and ground state.", "r²SCAN puts the magnetic metals Cr, Fe and Co too low in energy beside many of their compounds, so one that has been made can seem unstable, most of all where that element is among its competing phases."], "caution": "The crystal's structure or ground state is in some doubt; see the notes after the results.", "values": {"mean_charges_e": {"Ti": 1.2, "Mo": -1.08, "Co": -1.32}, "mean_basin_volumes_Å3": {"Ti": 10.0, "Mo": 19.9, "Co": 16.8}}, "structure": {"cell": {"a": 6.098}, "sites": [["Ti", "8c", 0.25, 0.25, 0.25], ["Mo", "4a", 0, 0, 0], ["Co", "4b", 0.5, 0.5, 0.5]], "relaxed_in": "r²SCAN", "starting_structure": "a calculated one from the Open Quantum Materials Database"}, "ground_state": {"method": "r²SCAN", "program": "our DFT code", "energy_above_hull_meV_per_atom": 66, "magnetic_order": "ferromagnetic", "kind_of_order_is_decided_in_this_method": false}, "notes_on_the_results": {"notes": ["The remaining notes are on the crystal's structure and ground state.", "The magnetic order is undecided, since the lowest states are too close to rank with confidence. DFT often gives a metal weak moments that the real one lacks, so this one's may not be real."]}, "run_times": {"this_property": ["Our DFT code, r²SCAN single point with Bader charges (4 atoms, 16×16×16 k-mesh, spin-polarised): 58 s on 4 vCPUs (AMD EPYC)."]}}